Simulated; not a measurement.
{"formula": "TiO2", "space_group": "Pbca", "property": "Raman spectrum", "method": {"name": "harmonic modes at Γ, from force constants, Born charges and Raman tensors by perturbation theory in r²SCAN, with Placzek's formula for a powder's areas at 532 nm and 300 K, off resonance", "program": "The DFT code, with our own scripts for the modes, their symmetries and their areas", "known_error": "In our tests on 40 insulators, half of 110 measured Raman lines were met within 1.4%, and nine in ten within 7%; the line of largest area was the one that is measured strongest in 8 of 10 crystals (whose spectra we took from memory), and no efficiency was set against a measured one."}, "notes": ["Strongest means of largest area. Widths aren't calculated, and a narrow line may stand taller.", "The remaining notes are on the crystal's structure and ground state.", "The gap in r²SCAN is typically 20 to 30% too narrow, by our tests."], "caution": "Some of these results are doubtful; see the notes after them.", "structure": {"cell": {"a": 5.135, "b": 9.189, "c": 5.454}, "sites": [["Ti", "8c", 0.1382, 0.129, 0.0944], ["O", "8c", 0.0353, 0.7302, 0.11], ["O", "8c", 0.1829, 0.5103, 0.3511]], "relaxed_in": "r²SCAN", "starting_structure": "a measured one from the Crystallography Open Database"}, "values": {"lines_allowed_by_symmetry": 36, "strongest_line_cm-1": 154, "strongest_line_percent_of_area": 26, "strongest_line_efficiency_1e-9_per_cm_per_sr": 2100, "total_efficiency_1e-9_per_cm_per_sr": 7900, "lines": [{"frequency_cm-1": 124, "symmetry": "Ag", "area_percent_of_strongest": 20, "kinetic_energy_and_motion": "Ti 75%, O 25%"}, {"frequency_cm-1": 125, "symmetry": "B2g", "area_percent_of_strongest": 18, "kinetic_energy_and_motion": "Ti 84%, O 16%"}, {"frequency_cm-1": 154, "symmetry": "Ag", "area_percent_of_strongest": 100, "kinetic_energy_and_motion": "Ti 89%"}, {"frequency_cm-1": 157, "symmetry": "B3g", "area_percent_of_strongest": 2, "kinetic_energy_and_motion": "Ti 98%"}, {"frequency_cm-1": 171, "symmetry": "B1g", "area_percent_of_strongest": 2, "kinetic_energy_and_motion": "Ti 56%, O 44%"}, {"frequency_cm-1": 191, "symmetry": "Ag", "area_percent_of_strongest": "<1", "kinetic_energy_and_motion": "O 79%, Ti 21%"}, {"frequency_cm-1": 215, "symmetry": "B1g", "area_percent_of_strongest": 2, "kinetic_energy_and_motion": "O 58%, Ti 42%"}, {"frequency_cm-1": 216, "symmetry": "B2g", "area_percent_of_strongest": 2, "kinetic_energy_and_motion": "O 82%, Ti 18%"}, {"frequency_cm-1": 247, "symmetry": "Ag", "area_percent_of_strongest": 25, "kinetic_energy_and_motion": "O 96%"}, {"frequency_cm-1": 248, "symmetry": "B3g", "area_percent_of_strongest": 2, "kinetic_energy_and_motion": "O 99%"}, {"frequency_cm-1": 288, "symmetry": "B1g", "area_percent_of_strongest": 14, "kinetic_energy_and_motion": "Ti 76%, O 24%"}, {"frequency_cm-1": 292, "symmetry": "B2g", "area_percent_of_strongest": "<1", "kinetic_energy_and_motion": "O 80%, Ti 20%"}, {"frequency_cm-1": 311, "symmetry": "B2g", "area_percent_of_strongest": 29, "kinetic_energy_and_motion": "Ti 74%, O 26%"}, {"frequency_cm-1": 320, "symmetry": "Ag", "area_percent_of_strongest": 7, "kinetic_energy_and_motion": "O 86%; stretches Ti–O"}, {"frequency_cm-1": 329, "symmetry": "B3g", "area_percent_of_strongest": 9, "kinetic_energy_and_motion": "Ti 82%, O 18%"}, {"frequency_cm-1": 329, "symmetry": "B1g", "area_percent_of_strongest": 3, "kinetic_energy_and_motion": "O 67%, Ti 33%"}, {"frequency_cm-1": 365, "symmetry": "B3g", "area_percent_of_strongest": 19, "kinetic_energy_and_motion": "O 79%, Ti 21%"}, {"frequency_cm-1": 378, "symmetry": "B1g", "area_percent_of_strongest": 1, "kinetic_energy_and_motion": "O 72%, Ti 28%"}, {"frequency_cm-1": 392, "symmetry": "B3g", "area_percent_of_strongest": "<1", "kinetic_energy_and_motion": "Ti 80%, O 20%"}, {"frequency_cm-1": 408, "symmetry": "Ag", "area_percent_of_strongest": 6, "kinetic_energy_and_motion": "O 98%; stretches Ti–O"}, {"frequency_cm-1": 414, "symmetry": "B2g", "area_percent_of_strongest": 1, "kinetic_energy_and_motion": "O 76%, Ti 24%; stretches Ti–O"}, {"frequency_cm-1": 447, "symmetry": "B2g", "area_percent_of_strongest": 1, "kinetic_energy_and_motion": "O 64%, Ti 36%"}, {"frequency_cm-1": 451, "symmetry": "B1g", "area_percent_of_strongest": 4, "kinetic_energy_and_motion": "O 81%, Ti 19%"}, {"frequency_cm-1": 462, "symmetry": "B3g", "area_percent_of_strongest": 16, "kinetic_energy_and_motion": "O 92%; stretches Ti–O"}, {"frequency_cm-1": 479, "symmetry": "B3g", "area_percent_of_strongest": "<1", "kinetic_energy_and_motion": "O 92%; stretches Ti–O"}, {"frequency_cm-1": 493, "symmetry": "Ag", "area_percent_of_strongest": 3, "kinetic_energy_and_motion": "Ti 83%, O 17%"}, {"frequency_cm-1": 507, "symmetry": "B2g", "area_percent_of_strongest": 9, "kinetic_energy_and_motion": "O 57%, Ti 43%"}, {"frequency_cm-1": 515, "symmetry": "B1g", "area_percent_of_strongest": "<1", "kinetic_energy_and_motion": "O 74%, Ti 26%"}, {"frequency_cm-1": 527, "symmetry": "B2g", "area_percent_of_strongest": "<1", "kinetic_energy_and_motion": "O 100%; stretches Ti–O"}, {"frequency_cm-1": 547, "symmetry": "Ag", "area_percent_of_strongest": 23, "kinetic_energy_and_motion": "O 98%; stretches Ti–O"}, {"frequency_cm-1": 573, "symmetry": "B3g", "area_percent_of_strongest": 7, "kinetic_energy_and_motion": "O 98%; stretches Ti–O"}, {"frequency_cm-1": 614, "symmetry": "B1g", "area_percent_of_strongest": 7, "kinetic_energy_and_motion": "O 99%; stretches Ti–O"}, {"frequency_cm-1": 639, "symmetry": "Ag", "area_percent_of_strongest": 45, "kinetic_energy_and_motion": "O 90%; stretches Ti–O"}, {"frequency_cm-1": 757, "symmetry": "B3g", "area_percent_of_strongest": "<1", "kinetic_energy_and_motion": "O 99%; stretches Ti–O"}, {"frequency_cm-1": 807, "symmetry": "B2g", "area_percent_of_strongest": 1, "kinetic_energy_and_motion": "O 99%; stretches Ti–O"}, {"frequency_cm-1": 823, "symmetry": "B1g", "area_percent_of_strongest": "<1", "kinetic_energy_and_motion": "O 81%, Ti 19%; stretches Ti–O"}], "optical_modes_by_where_symmetry_allows_them": {"Raman": "9Ag + 9B1g + 9B2g + 9B3g", "infrared": "8B1u + 8B2u + 8B3u", "neither Raman nor infrared": "9Au"}, "mean_electronic_permittivity": 6.37}, "measured": ["Measured on TiO2 (rutile, P42/mnm): electronic permittivity 7.37 (weighted mean over directions).", "Measured on TiO2 (rutile, P42/mnm): electronic permittivity 7.3 (square of refractive index).", "Measured on TiO2 (rutile, P42/mnm): electronic permittivity 7."], "ground_state": {"method": "r²SCAN", "program": "dft", "energy_above_hull_meV_per_atom": 0, "magnetic_order": "none"}, "notes_on_the_results": {"notes": ["With a least direct gap of only 2.74 eV in r²SCAN, the Raman strengths are rough, and in our test a gap of 1.2 eV gave ZnO the wrong strongest line. They grow fast as a gap narrows, so any error in the gap shows in them, and a laser of 2.33 eV that is near the real gap, or above it, gives other strengths, by resonance.", "A separate calculation of its harmonic spectrum, by frozen waves, found no imaginary mode at its own wavevectors."]}, "run_times": {"this_property": ["r²SCAN DFPT Γ-point phonons, permittivity and Born charges with their ground state (24 atoms, 72 k-points, further k-points of its own for the field's response): 79 s on 16 vCPUs (AMD EPYC).", "r²SCAN DFPT Raman tensors and χ⁽²⁾ with their ground state (24 atoms, 75 k-points, 75-point k-mesh for the density and further k-points of its own for the field's response): 56 s on 16 vCPUs (AMD EPYC).", "Together these used 36 vCPU-minutes."]}}